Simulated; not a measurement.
{"film": "amorphous sp²-bonded BN", "guest": "Be", "charge": "0", "method": "Plane-wave PAW DFT in our DFT code, at Γ, in fixed periodic cells with one added atom of the guest. Many starts were proposed by a learned potential, and r²SCAN found every structure here, with a cutoff of 330 eV, coarse grids and a held total spin. Energies are single points at those structures, with a free spin and the program's search for lower electronic states, in r²SCAN, r²SCAN+rVV10 and PBEsol at 570 eV, and in HSE06 and DD-PBE0 at 510 eV. (The cutoffs are smooth, and the program's warnings quote their upper ends, 10% higher.) Another method may prefer another site, spin or path than r²SCAN's. DD-PBE0 is PBE0 with 1/ε∞ of exact exchange, here 0.27. A full shell with a wide gap was tested for a magnetic state only in r²SCAN. There is no spin–orbit coupling, and no thermal or zero-point term. A cell's highest filled and lowest empty Kohn–Sham levels are given where they lie at the guest, shifted for its images, which can put them outside the gap.", "cells": "The film is modelled by 5 periodic cells, with no surface, which were chosen from 12 for a low energy and a wide gap. Each was built from chosen groups, with no dangling bond, by Wooten, Winer and Weaire's bond switching on our own rough springs, at a chosen 2.1 g/cm³, so its chemistry is assumed, and a deposited film has more defects. The learned potential PET-MAD-S 1.6 then relaxed each, with or without a brief anneal, and kept whichever of 20 or more local disturbances lowered it, and r²SCAN+rVV10 relaxed it to zero stress. This record uses 3 of them.", "check_against_measurements": "This film and charge haven't been checked. In the method's main check, which it missed, singly charged ions' barriers in SiO₂ and As₂Se₃ were about a quarter too low. Six looser comparisons were from 56% too low to 31% too high, and four disputed or doubtful measurements were missed by factors of 2 to 9.", "known_errors": "Cells' barriers scatter by a median 21% of their mean. A missed chain leaves a barrier too high, and a missed site too low. Searched twice as hard from another seed, 11 barriers under 2.8 eV moved by a mean of 7% (37% at worst). Higher ones are usually too high: 11 moved by a mean of 12% (39% at worst), mostly downwards. The RPA, at r²SCAN's structures, differed from 113 full shells' barriers by a mean of 4%, and VASP's r²SCAN from 14 barriers by 1%. In cells four times as large, 9 barriers at charge +1 moved by a mean of 1.4%, and 3 other saddles weren't found again. Real films have rarer and deeper traps, and other defects, than a few small cells do.", "film_alone": {"atoms_in_a_cell": {"B": 66, "N": 66}, "density_g_per_cm3": 2.14, "r²SCAN_permittivity_at_Γ_as_a_median_of_three_cells": {"static": 5.74, "optical": 3.69}, "gap_at_Γ_eV": {"r²SCAN": 2.53, "r²SCAN+rVV10": 2.5, "PBEsol": 1.99, "HSE06": 3.39, "DD-PBE0": 4.33}, "flaws_summed_over_these_cells": {"B with 4 bonds": 2}}, "definitions": "A cell's barrier is the highest top on the lowest chain of hops found that takes the guest from its lowest site to a site at least 10 Å away, and counts from the lowest site. The search, in r²SCAN, pulled the guest from the low sites in many directions, ran elastic bands between some of them, converged the saddles that mattered, and relaxed to both sides of each. The other methods were run only at the first site and r²SCAN's one or two highest tops, so they can miss their own highest. It's that atom's own barrier, with no field and no other defect. The charge is the whole cell's, and the barrier has no correction for its images. The film's strain energy is that of its atoms as they stand, with the guest taken away, over the untouched film. Its lasting change compares the last site with the first, each emptied and relaxed. Two of the film's atoms count as bonded up to 0.33 Å over their covalent radii's sum, unless both are Si, Ge, B or P and they share two or more N, O or C neighbours. A bond is listed as broken or made only if their distance also changes by over 0.5 Å, and a metal's contacts with metals, Si or Ge aren't listed.", "this_charge's_mean_energy_over_the_stablest_at_mid-gap_eV": {"r²SCAN": 0.0, "HSE06": 0.0}, "mean_barrier_eV": {"r²SCAN+rVV10": 4.02, "PBEsol": 3.84, "HSE06": 4.19, "DD-PBE0": 4.23}, "methods_spread_percent_of_r²SCAN's": 10, "methods_agree_on_the_cells'_order": true, "rates": {"about": "log₁₀ of the rate a second of such a move, from each method's mean barrier, with an assumed prefactor of 10¹³ a second, no field, and the film and the charge unchanged. An error of 0.2 eV is 1.5 powers of ten at 400 °C.", "100 °C": {"r²SCAN": -41.7, "r²SCAN+rVV10": -41.3, "PBEsol": -38.9, "HSE06": -43.6, "DD-PBE0": -44.1, "r²SCAN's_slowest_and_fastest_cells": [-49.5, -29.2]}, "400 °C": {"r²SCAN": -17.3, "r²SCAN+rVV10": -17.1, "PBEsol": -15.7, "HSE06": -18.4, "DD-PBE0": -18.7, "r²SCAN's_slowest_and_fastest_cells": [-21.6, -10.4]}}, "by_cell": {"cell 1": {"search": "7 paths that a learned potential proposed, 141 pulls (29 of them drawing together atoms of the film that had lost a bond) and 10 bands met 140 sites and 25 converged saddles, in 13,322 force calls, of which the last 7,656 gained little or nothing.", "barrier_eV": {"r²SCAN+rVV10": 4.59, "PBEsol": 4.35, "HSE06": 4.77, "DD-PBE0": 4.83}, "r²SCAN": {"lowest_site": {"film's_bonds_changed": {"broken": {"B–N": 3}, "made": {"B–B": 1, "B–N": 3}}, "neighbours_Å": "N 1.61, N 1.65, N 1.77", "guest's_Bader_charge_e": 1.73, "cell's_moment_μB": 0, "film's_strain_energy_eV": 5.07, "atoms_within_3.6_Å_of_the_guest_xyz": "N -0.97 -1.28 -0.01; N 0.57 0.38 1.50; N -0.09 1.14 -1.35; B -2.30 -0.94 -0.19; B 1.19 1.70 1.41; B 0.13 -0.79 2.40; B -1.59 1.24 -1.55; B 0.20 2.56 -0.87; B -0.64 -2.63 0.34; N -2.56 0.15 -1.19; N 0.72 2.78 0.44; B 0.54 0.97 -2.76; N 0.57 -2.23 2.33; N 0.29 -3.31 -0.55; N -0.95 -0.65 3.33; N 0.87 -0.24 -3.42; B 1.11 -1.62 -3.00"}, "highest_top": {"distance_from_the_lowest_site_Å": 8.7, "film's_bonds_changed_since_then": {"broken": {"B–B": 1, "B–N": 3}, "made": {"B–N": 3}}, "neighbours_Å": "N 1.79, N 1.86, B 2.29", "guest's_Bader_charge_e": 1.08, "cell's_moment_μB": 0.0, "guest's_Hirshfeld_moment_μB": 0.04, "film's_strain_energy_eV": 2.73}, "hops": [{"top_eV": 4.14, "neighbours_at_the_top_Å": "N 1.66, N 1.81, B 1.98", "next_site_eV": 1.92, "neighbours_there_Å": "N 1.63, N 1.68, N 1.79, B 2.35", "guest_moves_Å": 3.3, "film's_largest_move_Å": 1.0, "lesser_sites_passed": 2}, {"top_eV": 3.42, "neighbours_at_the_top_Å": "N 1.57, N 1.77, N 1.91, B 1.95", "next_site_eV": 2.31, "neighbours_there_Å": "N 1.64, N 1.67, N 1.78, B 1.97, B 2.02", "guest_moves_Å": 3.6, "film's_largest_move_Å": 0.8, "lesser_sites_passed": 2}, {"neighbours_at_the_top_Å": "N 1.48, B 1.82, B 2.23", "next_site_eV": 2.18, "neighbours_there_Å": "N 1.57, B 1.85", "guest_moves_Å": 3.1, "film's_largest_move_Å": 1.0, "lesser_sites_passed": 2}, {"neighbours_at_the_top_Å": "N 1.79, N 1.86, B 2.29", "next_site_eV": 1.34, "neighbours_there_Å": "N 1.65, N 1.66, N 1.70", "guest_moves_Å": 5.4, "film's_largest_move_Å": 2.0, "lesser_sites_passed": 4}, {"top_eV": 3.69, "neighbours_at_the_top_Å": "N 1.72, B 1.78, B 1.88, B 1.97, N 2.12, N 2.26", "next_site_eV": 1.99, "neighbours_there_Å": "N 1.67, N 1.75, B 1.88, B 1.94, N 2.00, N 2.19", "guest_moves_Å": 2.7, "film's_largest_move_Å": 2.2, "lesser_sites_passed": 5}, {"top_eV": 3.49, "neighbours_at_the_top_Å": "N 1.68, N 1.72, N 2.13, N 2.24", "next_site_eV": 3.34, "neighbours_there_Å": "N 1.68, N 1.69, N 1.75", "guest_moves_Å": 1.1, "film's_largest_move_Å": 0.9, "lesser_sites_passed": 3}], "film's_bonds_changed_at_the_end": {"broken": {"B–B": 1, "B–N": 4}, "made": {"B–N": 3, "B–B": 1}}, "lasting_change_in_the_film_eV": -0.68}}, "cell 2": {"search": "3 paths that a learned potential proposed, 204 pulls and 11 bands met 111 sites and 28 converged saddles, in 13,910 force calls, of which the last 5,162 gained little or nothing.", "barrier_eV": {"r²SCAN+rVV10": 3.14, "PBEsol": 3.18, "HSE06": 3.23, "DD-PBE0": 3.23}, "r²SCAN": {"lowest_site": {"film's_bonds_changed": {"broken": {"B–N": 2}, "made": {"B–N": 4}}, "neighbours_Å": "N 1.62, N 1.67, N 1.71", "guest's_Bader_charge_e": 1.74, "cell's_moment_μB": 0, "film's_strain_energy_eV": 3.06}, "highest_top": {"distance_from_the_lowest_site_Å": 8.3, "film's_bonds_changed_since_then": {"broken": {"B–N": 1}}, "neighbours_Å": "N 1.63, N 1.64", "guest's_Bader_charge_e": 1.74, "cell's_moment_μB": 0, "film's_strain_energy_eV": 2.78}, "hops": [{"top_eV": 2.53, "neighbours_at_the_top_Å": "N 1.67, N 1.78, B 1.90, N 1.93, B 2.00, N 2.14, B 2.18", "next_site_eV": 1.34, "neighbours_there_Å": "N 1.65, N 1.70, N 1.76", "guest_moves_Å": 3.8, "film's_largest_move_Å": 0.7, "lesser_sites_passed": 3}, {"top_eV": 2.76, "neighbours_at_the_top_Å": "N 1.73, N 1.98, N 2.01, B 2.03, N 2.10, B 2.15, B 2.22", "next_site_eV": 1.94, "neighbours_there_Å": "N 1.62, N 1.81, N 1.86", "guest_moves_Å": 2.4, "film's_largest_move_Å": 0.5}, {"top_eV": 2.67, "neighbours_at_the_top_Å": "N 1.68, N 1.87, N 2.10", "next_site_eV": 1.75, "neighbours_there_Å": "N 1.67, N 1.73, N 1.88, N 2.08", "guest_moves_Å": 2.9, "film's_largest_move_Å": 0.5, "lesser_sites_passed": 3}, {"top_eV": 2.66, "top_is": "the highest point of a pull or a band, as no saddle converged", "neighbours_at_the_top_Å": "N 1.77, N 1.91, N 1.93", "next_site_eV": 1.7, "neighbours_there_Å": "N 1.64, N 1.75, N 1.77, B 2.01", "guest_moves_Å": 1.6, "film's_largest_move_Å": 0.6}, {"neighbours_at_the_top_Å": "N 1.63, N 1.64", "next_site_eV": 1.81, "neighbours_there_Å": "N 1.66, N 1.72, N 1.79", "guest_moves_Å": 4.7, "film's_largest_move_Å": 0.4, "lesser_sites_passed": 1}, {"top_eV": 2.74, "top_is": "the highest point of a pull or a band, as no saddle converged", "neighbours_at_the_top_Å": "N 1.57, N 1.72, B 1.96, N 2.19", "next_site_eV": 2.32, "neighbours_there_Å": "N 1.68, N 1.71, N 1.77, B 1.94", "guest_moves_Å": 2.0, "film's_largest_move_Å": 0.7}], "film's_bonds_changed_at_the_end": {"broken": {"B–N": 1}, "made": {"B–N": 1}}, "lasting_change_in_the_film_eV": 0.0}}, "cell 3": {"search": "8 paths that a learned potential proposed, 429 pulls (137 of them drawing together atoms of the film that had lost a bond) and 18 bands met 248 sites and 69 converged saddles, in 32,945 force calls, of which the last 1,346 gained little or nothing.", "barrier_eV": {"r²SCAN": 4.38, "r²SCAN+rVV10": 4.33, "PBEsol": 4.0, "HSE06": 4.57, "DD-PBE0": 4.62}, "r²SCAN": {"lowest_site": {"film's_bonds_changed": {"broken": {"B–N": 3}, "made": {"B–B": 1, "B–N": 3}}, "neighbours_Å": "N 1.54, N 1.71, N 1.74, B 2.04", "guest's_Bader_charge_e": 1.73, "cell's_moment_μB": 0, "film's_strain_energy_eV": 1.59, "atoms_within_3.6_Å_of_the_guest_xyz": "N 1.24 0.85 0.34; N -0.10 -1.26 -1.15; N -1.06 -0.94 1.02; B -0.59 -1.95 0.03; B 2.27 0.33 1.17; B 1.11 2.35 0.53; B 1.07 -1.52 -2.07; B -2.60 -0.99 0.74; B -0.74 -1.17 -2.55; N -2.11 1.63 -1.27; B -1.01 -1.20 2.54; B -1.49 2.57 -0.34; N -0.09 3.02 -0.56; N 2.80 -1.07 1.41; B -3.19 0.69 -1.01; N -0.65 -3.37 0.12; N -3.43 0.08 0.31; N 0.82 2.69 2.04; B 2.03 -2.29 1.65; N 0.48 -1.06 -3.29; N 0.10 -0.77 3.41; B 0.43 2.92 -2.00"}, "highest_top": {"distance_from_the_lowest_site_Å": 2.9, "film's_bonds_changed_since_then": {"broken": {"B–N": 1}, "made": {"B–N": 1}}, "neighbours_Å": "N 1.50, N 1.79, B 1.97, N 2.02", "guest's_Bader_charge_e": 1.72, "cell's_moment_μB": 0, "film's_strain_energy_eV": 3.61, "atoms_within_3.6_Å_of_the_guest_xyz": "N -0.27 -1.33 0.64; N -0.26 1.33 -1.17; B 0.66 1.85 -0.13; N 0.14 1.62 1.19; B -1.20 1.18 1.63; B -1.74 1.31 -0.88; B 0.31 -1.52 1.95; B -0.87 -2.54 -0.41; N -2.24 1.50 0.56; N 2.06 2.02 -0.32; N 0.66 -0.39 2.96; B 0.17 1.66 -2.60; N -1.48 -2.27 -1.89; N -1.39 1.03 3.04; B -0.07 2.92 1.93; B 2.55 1.76 -1.65; N -2.70 1.29 -1.86"}, "hops": [{"top_eV": 4.38, "neighbours_at_the_top_Å": "N 1.50, N 1.79, B 1.97, N 2.02", "next_site_eV": 1.48, "neighbours_there_Å": "N 1.58, N 1.63, N 1.68, B 1.90, B 1.96", "guest_moves_Å": 3.5, "film's_largest_move_Å": 0.3, "lesser_sites_passed": 4}, {"top_eV": 3.35, "neighbours_at_the_top_Å": "N 1.70, N 1.85, N 1.87, N 2.09", "next_site_eV": 2.38, "neighbours_there_Å": "N 1.55, N 1.69, N 1.83", "guest_moves_Å": 2.4, "film's_largest_move_Å": 1.1}, {"top_eV": 3.71, "neighbours_at_the_top_Å": "N 1.71, N 1.72, N 1.87, N 2.15", "next_site_eV": 3.23, "neighbours_there_Å": "N 1.58, N 1.63, N 1.70", "guest_moves_Å": 2.2, "film's_largest_move_Å": 1.0, "lesser_sites_passed": 1}, {"top_eV": 4.34, "neighbours_at_the_top_Å": "N 1.55, N 1.60", "next_site_eV": 2.85, "neighbours_there_Å": "N 1.68, N 1.70, N 1.79, N 1.87, B 2.06", "guest_moves_Å": 1.8, "film's_largest_move_Å": 1.2}, {"top_eV": 4.26, "neighbours_at_the_top_Å": "N 1.64, N 1.65, N 1.71, B 1.90", "next_site_eV": 2.07, "neighbours_there_Å": "N 1.63, N 1.72, N 1.84, N 1.90", "guest_moves_Å": 4.0, "film's_largest_move_Å": 0.9, "lesser_sites_passed": 1}, {"top_eV": 3.82, "neighbours_at_the_top_Å": "N 1.67, N 1.82, B 2.03, N 2.08, N 2.16", "next_site_eV": 3.49, "neighbours_there_Å": "N 1.67, N 1.70, N 1.82", "guest_moves_Å": 1.7, "film's_largest_move_Å": 0.7}], "film's_bonds_changed_at_the_end": {"broken": {"B–N": 3}, "made": {"B–N": 3}}, "lasting_change_in_the_film_eV": -1.88}}}, "doubts": ["Some of these results are doubtful; see the notes after them."], "notes_on_the_results": {"doubts": ["At the lowest site in cell 1, the guest binds to or undoes a flaw of the cell's own (B with 4 bonds), which may hold some of the charge, and may be rarer in a real film.", "The search in cell 3 was still finding lower chains or sites near its end."]}, "run_times": ["further relaxations at one charge, in r²SCAN at the searches' cutoff, in our DFT code, 3 runs (133 atoms): 72 to 165 s each on one H100.", "a stretch of the search for hops, in r²SCAN at the searches' cutoff, in our DFT code, 7 runs (133 atoms): 360 to 1,530 s each on one H100.", "searches for saddles and their ends with a learned potential, and not DFT, 6 runs (133 atoms): 513 to 1,128 s each on one shared H100.", "saddles from proposed paths, in r²SCAN at the searches' cutoff, in our DFT code, 3 runs (133 atoms): 118 to 271 s each on one H100.", "bands that could complete a lower chain, in r²SCAN at the searches' cutoff, in our DFT code, 3 runs (133 atoms): 27 to 134 s each on one H100.", "single points in r²SCAN, with the search for lower states, in our DFT code, 12 runs (132 to 133 atoms): 46 to 1,270 s each on 8 vCPUs (AMD EPYC 9755).", "single points in r²SCAN, then r²SCAN+rVV10, then PBEsol, with the search for lower states, in our DFT code, 8 runs (133 atoms): 76 to 653 s each on 8 vCPUs (AMD EPYC 9755).", "single points in HSE06, then DD-PBE0, with the search for lower states, in our DFT code, 8 runs (133 atoms): 13 to 41 s each on one H100.", "relaxations of the film with the guest taken out, in r²SCAN at the searches' cutoff, in our DFT code, 3 runs (132 atoms): 498 to 920 s each on 4 vCPUs (AMD EPYC 9755)."]}